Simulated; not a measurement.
{"formula": "Sc2MgIr", "space_group": "P4/mmm", "property": "Mössbauer parameters", "of": {"nucleus": "193Ir"}, "method": {"name": "r²SCAN", "program": "dft", "known_error": "These runs use's own PAW data, which differ from the ground state's."}, "notes": ["Spin–orbit coupling is left out, which can move the gradients at and beside Ir. In our tests it moved some heavy elements' by next to nothing, and Bi's in Bi₂Se₃ by over half."], "structure": {"cell": {"a": 3.283, "c": 7.384}, "sites": [["Sc", "2g", 0, 0, 0.2906], ["Mg", "1c", 0.5, 0.5, 0], ["Ir", "1d", 0.5, 0.5, 0.5]], "relaxed_in": "r²SCAN", "starting_structure": "a calculated one from the Alexandria database"}, "values": {"sites": {"Ir": {"isomer_shift_mm_per_s": 1.57, "quadrupole_splitting_mm_per_s": -1.09, "Vzz_1e21_V_per_m2": -7.07, "asymmetry": 0, "Vzz_axis": "along c"}}}, "ground_state": {"method": "r²SCAN", "program": "dft", "energy_above_hull_meV_per_atom": 51, "magnetic_order": "none"}, "notes_on_the_results": {"notes": ["The parameters are for atoms at rest. Velocities are for the γ ray of 73 keV. The splitting has the sign of eQVzz, for the ground level's tabulated quadrupole moment Q of +751 mb (Stone, IAEA, INDC(NDS)-0833, 2021).", "By Löwdin's projections in the DFT code, Ir's d orbitals hold 8.15 electrons, and dxy + dx²−y² − (dxz + dyz)/2 − dz² is −0.01, with z along the axis of Vzz. These counts move charge from anions to cations, so they compare only between sites with like neighbours, and to about 0.03 electron. A positive imbalance makes Vzz more positive, but uneven p orbitals, which aren't counted, often outweigh it.", "The isomer shift is against Ir metal, from the density at the nucleus by a straight line that is fitted to the measured shifts of 7 sites. So few sites make the known error itself unsure, and five of them are complex ions, which we calculated in salts of our own choice."]}, "run_times": {"this_property": ["r²SCAN single point with electric field gradients (4 atoms, 12,500 k-points): 1.8 min on 4 vCPUs (Intel Xeon).", "r²SCAN single point with electric field gradients on a coarser k-mesh as a check (4 atoms, 5,054 k-points): 29 s on 4 vCPUs (Intel Xeon).", "r²SCAN single point (4 atoms, 2,700 k-points): 18 s on 4 vCPUs (AMD EPYC).", "Together these used 10 vCPU-minutes."]}}